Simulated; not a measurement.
{"formula": "Sr7TiN6", "space_group": "Pbcn", "property": "band gap", "method": {"name": "HSE06, without phonons or spin–orbit coupling, but for the values that name the coupling", "program": "dft", "known_error": "In our tests on 150 semiconductors to which it gave 1 to 4 eV, HSE06 missed the measured gap by 0.3 eV on average, and was up to about 1 eV too narrow in ionic ones."}, "values": {"band_gap_eV": 2.41, "gap_type": "direct", "valence_top_at": "Γ", "conduction_bottom_at": "Γ", "least_direct_gap_eV": 2.41, "band_gap_with_spin_orbit_eV": 2.41}, "structure": {"cell": {"a": 11.635, "b": 6.632, "c": 13.859}, "sites": [["Sr", "4c", 0, 0.0566, 0.25], ["Sr", "8d", 0.0369, 0.2345, 0.5219], ["Sr", "8d", 0.2063, 0.3909, 0.1201], ["Sr", "8d", 0.233, 0.3398, 0.8731], ["Ti", "4c", 0, 0.5627, 0.25], ["N", "8d", 0.0551, 0.3913, 0.3531], ["N", "8d", 0.1255, 0.2621, 0.7072], ["N", "8d", 0.1649, 0.0912, 0.9974]], "relaxed_in": "r²SCAN", "starting_structure": "a calculated one from the Materials Project"}, "ground_state": {"method": "r²SCAN", "program": "dft", "energy_above_hull_meV_per_atom": 0, "band_gap_eV": 1.92, "magnetic_order": "none"}, "notes_on_the_results": {"notes": ["Spin–orbit coupling doesn't change the gap in r²SCAN on this structure, and so is taken not to change HSE06's."]}, "run_times": {"this_property": ["HSE06 single point with band energies (56 atoms, 6 k-points, bands at 6 k-points): 78 s on 32 vCPUs (Intel Xeon).", "r²SCAN+SOC single point with band energies (56 atoms, 8 k-points, with a search for the band edges over many further k-points): 1.9 min on 16 vCPUs (Intel Xeon).", "Together these used 72 vCPU-minutes.", "Of these, the runs added for a study of the band edges with spin–orbit coupling (methods run: r²SCAN+SOC) used 31 vCPU-minutes.", "A calculation may also rest on runs that weren't added for it."]}}